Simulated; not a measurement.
{"formula": "PaZrI4", "space_group": "Cm", "property": "relaxed structure and formation energy", "method": {"name": "r²SCAN+rVV10", "program": "dft", "known_error": "On compounds of Pa to Cm in our tests, with or without rVV10, it missed over 50 measured formation enthalpies by 0.07 to 0.08 eV per atom and 147 volumes by 2.2% on average. Its competing phases and elements may have used any of our builds. Put on one zero, their energies agreed within 0.13 meV per atom in nine of ten, but about one magnetic run in fifty ended in another state."}, "notes": ["The values with spin–orbit coupling rest on a further run, with no atom moved and the spins started along c. All the others leave it out. With Pa to Cm we haven't tested the coupling's effect on the formation energy against measurement, and it can differ much between functionals and between programs.", "The hull is built from a list of measured and predicted phases of these elements, in the same method. Most of those were relaxed by a learned potential and then loosely by DFT, which in a few left the potential's cell as it was.", "In our tests the cohesive energies of 22 transition metals missed by 0.4 eV per atom on average, and a compound carries its elements' errors in proportion.", "In our tests the cohesive energies of Th to Cm missed by up to 1 eV per atom.", "A label such as I1 counts that element's sites, in the structure's order.", "Our list of phases has no other structure of this formula, so none was compared.", "Few compounds of Pa have been made, so a missing competing phase is likelier than usual.", "A partly filled 5f shell has several states in r²SCAN, and a calculation can end in one that is up to 0.1 eV per atom above the lowest, with another gap and another ranking of the magnetic orders.", "The moments on protactinium are the spins alone, without the orbital moment, which opposes the spin and is usually as large or larger. The real moments on protactinium, and their order, may be quite different, or they may vanish.", "Protactinium has no stable isotope, so this crystal is radioactive.", "Its gap is called direct or indirect in the zone of the magnetic cell, which is twice as large as the crystal's primitive cell and folds its bands. r²SCAN puts the filled 5f levels of protactinium too high and the empty ones too low, so the real gap may be much wider than r²SCAN's, as it was by 1.5 to 2 eV in our tests of three dioxides.", "r²SCAN+rVV10 can choose the wrong magnetic order, or give one to a crystal that really has none."], "structure": {"cell": {"a": 15.612, "b": 3.82, "c": 7.017, "beta": 101.42}, "sites": [["Pa", "2a", 0, 0, 0], ["Zr", "2a", 0.4928, 0, 0.6072], ["I", "2a", 0.1091, 0, 0.4349], ["I", "2a", 0.3753, 0, 0.1766], ["I", "2a", 0.6463, 0, 0.9275], ["I", "2a", 0.8512, 0, 0.6412]], "relaxed_in": "r²SCAN+rVV10", "before_relaxation": {"source": "a calculated one from the Alexandria database", "space_group": "Cm", "cell": {"a": 17.051, "b": 3.799, "c": 7.054, "beta": 100.49}, "sites": [["Pa", "2a", 0, 0, 0], ["Zr", "2a", 0.4939, 0, 0.5975], ["I", "2a", 0.1012, 0, 0.4258], ["I", "2a", 0.3843, 0, 0.1746], ["I", "2a", 0.6329, 0, 0.914], ["I", "2a", 0.8648, 0, 0.6461]]}}, "values": {"formation_energy_eV_per_atom": -0.954, "energy_above_hull_meV_per_atom": 67, "cohesive_energy_eV_per_atom": 4.06, "band_gap_eV": 0.32, "gap_is_direct": false, "least_direct_gap_eV": 0.37, "density_g_per_cm3": 6.72, "volume_Å3_per_atom": 34.18, "magnetic_order": "antiferromagnetic", "kind_of_order_is_decided_in_this_method": true, "net_moment_μB_per_formula_unit": 0.0, "formation_energy_with_spin_orbit_eV_per_atom": -0.94, "band_gap_with_spin_orbit_eV": 0.26, "dimensions_of_bonding": 2, "is_polar": true, "nearest_neighbours_Å": {"Zr–I": 2.94, "Pa–I": 3.07}, "neighbours": {"Pa": "6 I at 3.07 to 3.19 Å, 2 Zr at 3.34 Å and 2 Pa at 3.82 Å [PaI₆ octahedron, angles 75 to 109°]", "Zr": "6 I at 2.94 to 3.21 Å and 2 Pa at 3.34 Å [ZrI₆ octahedron, angles 77 to 116°]", "I1": "2 Zr at 3.05 Å and 1 Pa at 3.19 Å", "I2": "2 Pa at 3.15 Å and 1 Zr at 3.21 Å", "I3": "1 Zr at 2.94 Å and 2 Pa at 3.10 Å", "I4": "2 Zr at 2.97 Å and 1 Pa at 3.07 Å"}, "shortest_distances_of_other_pairs_Å": {"Zr–Zr": 3.82}, "lowest_mixture_of_other_formulas": [{"formula": "ZrI2", "space_group": "Pmn2_1", "share_of_atoms": 0.5, "formation_energy_eV_per_atom": -1.048, "structure_is_from": "the Materials Project"}, {"formula": "PaI3", "space_group": "Cmcm", "share_of_atoms": 0.444, "formation_energy_eV_per_atom": -1.118, "structure_is_by_analogy": true}, {"formula": "Pa", "share_of_atoms": 0.056}], "energy_above_that_mixture_meV_per_atom": 67}, "notes_on_the_results": {"notes": ["DFT reaches this structure both by itself and after a learned potential has taken the relaxation's first steps. No distortion of lower symmetry was looked for, except any that an order of spins or orbitals brings, so the crystal may be unstable against one.", "Through its 6 I, Pa shares edges with 2 Pa and 4 Zr. Through its 6 I, Zr shares edges with 4 Pa and 2 Zr.", "The strongest bonds, judged by their lengths, form layers, and the shortest contact between those is I–I at 4.10 Å.", "The formation energy is relative to tetragonal Pa, ω-Zr (lower in r²SCAN+rVV10 than its usual form) and solid I₂.", "Spin–orbit coupling changes the gap by at most a third, and on average narrows the direct gaps by under a third of the least one, so the bands are taken not to be inverted by it."]}, "run_times": {"relaxation_and_ground_state": ["The learned potential PET-MAD, first guess at the structure, which DFT may not use (6 atoms): 19 s on 4 vCPUs (AMD EPYC).", "r²SCAN+rVV10 single point, 8 runs (6 atoms): from 14 s (80 k-points, light settings) to 32 s (80 k-points, spin-polarised, light settings) on 4 vCPUs (Intel Xeon), summing to 3.4 min.", "r²SCAN+rVV10 single point, 11 runs (spin-polarised): from 9 s (6 atoms, 192 k-points) to 93 s (12 atoms, 60 k-points, light settings) on 16 vCPUs, summing to 5.3 min.", "r²SCAN+rVV10 relaxation, 7 runs (spin-polarised): from 14 s (6 atoms, 48 k-points, 2 steps) to 85 s (12 atoms, 96 k-points, 5 steps) on 16 vCPUs, summing to 4.2 min.", "r²SCAN+rVV10 single point with band energies, 4 runs (12 atoms, spin-polarised): from 8 s (40 k-points, bands at 12 k-points) to 2.0 min (96 k-points, bands at 115 k-points) on 16 vCPUs, summing to 3.3 min.", "r²SCAN+rVV10+SOC single point with band energies, 2 runs (12 atoms, 40 k-points): 22 s (bands at 12 k-points) and 73 s (with a search for the band edges over many further k-points) on 16 vCPUs.", "Together these used 4.1 vCPU-hours."]}}